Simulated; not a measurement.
{"material": "amorphous Lu₀.₉Si₀.₁O₁.₅₅ on Ge", "family": "amorphous insulators on silicon, germanium and other cubic channels", "design": {"channel": "Ge", "host": "Lu", "guest": "Si", "share": 0.1, "nitrogen": 0}, "what": "one cell of amorphous Lu₀.₉Si₀.₁O₁.₅₅", "formula": "Lu36O62Si4", "method": "Quenched from the melt with the learned potential PET-MAD, which also gave the vibrations, and relaxed with its cell in r²SCAN (our DFT code). The gap with vibrations is from one snapshot, so its difference from the gap at rest is noisy. A gap is at Γ. It passes over one filled level for every 20 anions, and up to as many empty ones that are spread over fewer than ten atoms. The optical permittivity is from r²SCAN in VASP.", "check_against_measurements": {"summary": "This method failed its check, against internal photoemission from one group on 12 channels and photoemission from seven groups on silicon. Between channels, a change in the insulator's conduction edge over the channel's valence edge was 0.68 eV off (root mean square), where 0.5 was allowed and predicting no change gives 0.70. A change of insulator was 0.69 eV off for electrons, against 0.64, and 0.87 for holes, against 0.92. Without silica, both were about twice as far off as predicting no change. Against internal photoemission, the conduction edges of insulators other than silica lay 0.5 eV too low on silicon, on average, and 0.5 eV too high on germanium. Barriers for holes were 0.7 eV too high on average, and Al₂O₃'s and HfO₂'s on silicon 0.9 to 2.3 eV too high. Nine of the alloy channels weren't compared, SiGe among them. The channel's gap, which the barrier for electrons subtracts, is unchecked, as are the density, the permittivity and the bonds.", "properties": {}}, "caveats": ["By our own rule, a cell is partly crystallised if its cations' strongest Bragg peak is over half a perfect crystal's. Glassy ones have 0.15 to 0.4 of it, and some lie between.", "The hybrid's gaps of these glasses can miss those of real films by about 2 eV either way. Silica's is 9.9 eV against a measured 8.9 (Afanas'ev and Stesmans, 2000)."], "quench_ps": 13.8, "partly_crystallised": false, "density_g_cm3": 8.524, "optical_permittivity_zz": 3.477, "gap_ev": {"r2scan": 3.746, "hse06": 4.902, "dielectric_dependent_pbe0": 5.987, "dielectric_dependent_pbe0_with_vibrations": 5.838}, "cations": {"Lu": {"anions_around": 6.194, "median_bond_angstrom": 2.225}, "Si": {"anions_around": 4.0, "median_bond_angstrom": 1.629}}, "largest_force_left_ev_angstrom": 0.02, "structure_from_learned_potential": {"lattice_angstrom": [[11.281, 0.0, 0.0], [0.0, 11.281, 0.0], [0.0, 0.0, 11.281]], "sites_fractional": [["Lu", 0.6874, 0.7398, 0.2829], ["Lu", 0.7775, 0.3033, 0.4974], ["O", 0.8262, 0.4328, 0.6313], ["Lu", 0.3328, 0.3513, 0.0417], ["Lu", 0.7358, 0.3807, 0.7926], ["O", 0.3798, 0.6208, 0.6931], ["O", 0.1412, 0.6421, 0.6703], ["Lu", 0.9144, 0.0856, 0.7066], ["O", 0.6339, 0.4578, 0.9318], ["O", 0.431, 0.9278, 0.091], ["Lu", 0.0843, 0.845, 0.9171], ["O", 0.3272, 0.4907, 0.1755], ["O", 0.9917, 0.9834, 0.2499], ["Lu", 0.1125, 0.3131, 0.6042], ["Lu", 0.8941, 0.8507, 0.1368], ["Lu", 0.1389, 0.8495, 0.2743], ["Lu", 0.5821, 0.9113, 0.7431], ["Si", 0.4085, 0.8307, 0.2], ["O", 0.2785, 0.4045, 0.6488], ["O", 0.2983, 0.1353, 0.8063], ["Lu", 0.2564, 0.5813, 0.5266], ["O", 0.4029, 0.9296, 0.7904], ["O", 0.9539, 0.1921, 0.0454], ["O", 0.6273, 0.7689, 0.6213], ["O", 0.7575, 0.6079, 0.7683], ["Si", 0.7177, 0.4595, 0.2927], ["O", 0.1023, 0.4564, 0.4733], ["O", 0.8021, 0.2004, 0.8179], ["Lu", 0.0029, 0.099, 0.4244], ["O", 0.7097, 0.9016, 0.1674], ["Lu", 0.9451, 0.5619, 0.7258], ["Lu", 0.0582, 0.8009, 0.6055], ["O", 0.579, 0.7544, 0.8636], ["Lu", 0.2869, 0.0347, 0.6348], ["Lu", 0.7038, 0.5858, 0.5777], ["O", 0.6857, 0.8886, 0.4032], ["O", 0.5128, 0.732, 0.1756], ["O", 0.2848, 0.7631, 0.1881], ["O", 0.6199, 0.3827, 0.3622], ["Lu", 0.9793, 0.5992, 0.3798], ["Lu", 0.191, 0.3942, 0.3052], ["O", 0.816, 0.1578, 0.3701], ["O", 0.2673, 0.2486, 0.2108], ["O", 0.5831, 0.4581, 0.6693], ["Lu", 0.4799, 0.8065, 0.4811], ["O", 0.8728, 0.724, 0.2804], ["O", 0.6011, 0.6466, 0.4232], ["O", 0.4348, 0.1848, 0.064], ["O", 0.5319, 0.1253, 0.3711], ["O", 0.8782, 0.4541, 0.9061], ["Lu", 0.1899, 0.6148, 0.0938], ["O", 0.063, 0.162, 0.8022], ["Lu", 0.0231, 0.3346, 0.9244], ["Lu", 0.2319, 0.5163, 0.807], ["O", 0.8855, 0.6886, 0.5619], ["O", 0.8959, 0.9293, 0.9557], ["Lu", 0.7617, 0.5298, 0.0371], ["O", 0.147, 0.9109, 0.7383], ["O", 0.105, 0.7391, 0.4297], ["Lu", 0.4427, 0.364, 0.5736], ["O", 0.0869, 0.5382, 0.2369], ["O", 0.3881, 0.4646, 0.898], ["O", 0.777, 0.9383, 0.7252], ["O", 0.6241, 0.2189, 0.5697], ["O", 0.4421, 0.9064, 0.3164], ["O", 0.5313, 0.9941, 0.574], ["O", 0.186, 0.2335, 0.9822], ["Lu", 0.2991, 0.7805, 0.7486], ["Lu", 0.5248, 0.5695, 0.8181], ["Lu", 0.4203, 0.0475, 0.9416], ["Si", 0.1779, 0.1283, 0.8825], ["O", 0.1541, 0.4622, 0.9834], ["O", 0.7683, 0.7202, 0.0274], ["O", 0.0654, 0.4146, 0.7567], ["O", 0.1768, 0.013, 0.9705], ["O", 0.2313, 0.0108, 0.2476], ["O", 0.97, 0.7419, 0.7974], ["O", 0.2197, 0.7031, 0.9086], ["O", 0.1546, 0.1326, 0.539], ["O", 0.3564, 0.4351, 0.4218], ["Lu", 0.6853, 0.044, 0.2917], ["Lu", 0.871, 0.2392, 0.2032], ["Lu", 0.7968, 0.7773, 0.8451], ["Lu", 0.4615, 0.5493, 0.3052], ["O", 0.9486, 0.9579, 0.5504], ["O", 0.9316, 0.2149, 0.5715], ["O", 0.61, 0.9981, 0.9216], ["O", 0.653, 0.5587, 0.2108], ["O", 0.044, 0.2408, 0.2914], ["O", 0.4, 0.1792, 0.5564], ["Lu", 0.3913, 0.1077, 0.2355], ["Lu", 0.7826, 0.0872, 0.9691], ["O", 0.3122, 0.8548, 0.5708], ["O", 0.8122, 0.4889, 0.3995], ["Lu", 0.5977, 0.8335, 0.031], ["Si", 0.5277, 0.1251, 0.5164], ["Lu", 0.1216, 0.1294, 0.1488], ["Lu", 0.7867, 0.8551, 0.5502], ["O", 0.3684, 0.6726, 0.4071], ["O", 0.0664, 0.7787, 0.1024], ["O", 0.7269, 0.1422, 0.1365], ["O", 0.802, 0.4071, 0.1851]]}, "structure_after_r2scan": {"lattice_angstrom": [[11.455, -0.356, -0.269], [-0.356, 11.121, 0.192], [-0.269, 0.192, 11.342]], "sites_fractional": [["Lu", 0.6941, 0.7214, 0.2824], ["Lu", 0.7917, 0.3039, 0.4872], ["O", 0.815, 0.4371, 0.6265], ["Lu", 0.3265, 0.3568, 0.051], ["Lu", 0.7189, 0.3636, 0.7757], ["O", 0.3693, 0.6267, 0.6986], ["O", 0.1344, 0.6428, 0.6725], ["Lu", 0.9111, 0.0863, 0.7118], ["O", 0.6254, 0.4298, 0.9154], ["O", 0.4359, 0.9127, 0.0646], ["Lu", 0.0863, 0.8442, 0.9163], ["O", 0.3141, 0.4961, 0.1778], ["O", 0.0057, 0.975, 0.2541], ["Lu", 0.1047, 0.314, 0.61], ["Lu", 0.8996, 0.8476, 0.136], ["Lu", 0.1481, 0.8423, 0.275], ["Lu", 0.5775, 0.9112, 0.7424], ["Si", 0.4157, 0.8365, 0.1881], ["O", 0.2701, 0.4062, 0.659], ["O", 0.2995, 0.1444, 0.8201], ["Lu", 0.247, 0.592, 0.5332], ["O", 0.4076, 0.9485, 0.7941], ["O", 0.9478, 0.1891, 0.0558], ["O", 0.619, 0.766, 0.6194], ["O", 0.7459, 0.601, 0.7759], ["Si", 0.7391, 0.4495, 0.2691], ["O", 0.0979, 0.4551, 0.4734], ["O", 0.8135, 0.2002, 0.821], ["Lu", 0.0018, 0.0921, 0.4254], ["O", 0.7197, 0.8942, 0.1645], ["Lu", 0.9333, 0.5557, 0.7352], ["Lu", 0.0414, 0.7975, 0.6102], ["O", 0.5741, 0.7504, 0.8599], ["Lu", 0.2836, 0.0431, 0.6461], ["Lu", 0.694, 0.5901, 0.5782], ["O", 0.6744, 0.8705, 0.3928], ["O", 0.5133, 0.7324, 0.1838], ["O", 0.2904, 0.7651, 0.189], ["O", 0.703, 0.3136, 0.3099], ["Lu", 0.9807, 0.5965, 0.376], ["Lu", 0.1821, 0.3951, 0.3099], ["O", 0.8197, 0.124, 0.3708], ["O", 0.2602, 0.2547, 0.2198], ["O", 0.566, 0.4569, 0.6644], ["Lu", 0.4879, 0.8188, 0.4746], ["O", 0.8774, 0.7182, 0.2756], ["O", 0.5917, 0.6314, 0.4197], ["O", 0.4263, 0.1893, 0.0775], ["O", 0.5349, 0.1407, 0.3818], ["O", 0.8724, 0.4473, 0.8949], ["Lu", 0.1844, 0.6172, 0.0922], ["O", 0.0672, 0.1604, 0.8014], ["Lu", 0.0113, 0.3269, 0.9226], ["Lu", 0.2229, 0.5204, 0.813], ["O", 0.8652, 0.7031, 0.5671], ["O", 0.9011, 0.9274, 0.9522], ["Lu", 0.7568, 0.522, 0.012], ["O", 0.1553, 0.9071, 0.7326], ["O", 0.104, 0.7404, 0.4408], ["Lu", 0.4194, 0.3616, 0.5835], ["O", 0.0913, 0.5493, 0.2446], ["O", 0.3812, 0.4744, 0.9082], ["O", 0.7719, 0.9404, 0.7312], ["O", 0.6457, 0.2356, 0.579], ["O", 0.4591, 0.9269, 0.2934], ["O", 0.5845, 0.0, 0.5662], ["O", 0.1797, 0.2381, 0.9869], ["Lu", 0.3031, 0.7886, 0.7532], ["Lu", 0.52, 0.5636, 0.8128], ["Lu", 0.4404, 0.0616, 0.9444], ["Si", 0.18, 0.1331, 0.8903], ["O", 0.1431, 0.4639, 0.984], ["O", 0.7641, 0.7149, 0.0231], ["O", 0.0559, 0.4138, 0.7566], ["O", 0.167, 0.0142, 0.976], ["O", 0.2369, 0.0099, 0.2481], ["O", 0.9653, 0.7414, 0.7976], ["O", 0.2174, 0.7077, 0.9094], ["O", 0.1609, 0.1456, 0.5387], ["O", 0.3488, 0.4385, 0.426], ["Lu", 0.6684, 0.0357, 0.2847], ["Lu", 0.8591, 0.242, 0.2082], ["Lu", 0.7961, 0.7765, 0.8426], ["Lu", 0.4419, 0.5686, 0.3076], ["O", 0.9462, 0.9608, 0.5638], ["O", 0.9343, 0.2137, 0.5691], ["O", 0.6168, 0.9979, 0.9193], ["O", 0.6442, 0.5342, 0.2055], ["O", 0.0379, 0.2406, 0.2928], ["O", 0.4264, 0.168, 0.5798], ["Lu", 0.3871, 0.1244, 0.2504], ["Lu", 0.7921, 0.0817, 0.9733], ["O", 0.3472, 0.8788, 0.5779], ["O", 0.8044, 0.4987, 0.3926], ["Lu", 0.6008, 0.8265, 0.0276], ["Si", 0.5499, 0.1341, 0.5252], ["Lu", 0.1151, 0.1272, 0.1555], ["Lu", 0.772, 0.8723, 0.5509], ["O", 0.3597, 0.6868, 0.4116], ["O", 0.0678, 0.7774, 0.1005], ["O", 0.721, 0.136, 0.1288], ["O", 0.836, 0.4336, 0.1678]]}, "run_times": ["r²SCAN and HSE06 on the channel's crystal in our DFT code (8 atoms): 44 s on 16 vCPUs (Intel Xeon).", "melt, quench and vibrations of the glass with PET-MAD, 6 runs (102 atoms): 2,100 to 2,197 s each on 4 vCPUs (AMD EPYC).", "r²SCAN relaxation of the glass in our DFT code, 6 runs (102 atoms): 210 to 1,377 s each on 16 vCPUs (AMD EPYC, Intel Xeon).", "levels of the glass in our DFT code, once with HSE06 and twice with dielectric-dependent PBE0, 6 runs (102 atoms): 785 to 1,165 s each on 16 vCPUs (AMD EPYC, Intel Xeon).", "melt and quench of the insulator on the channel with PET-MAD, 10 runs (229 atoms): 571 to 1,456 s each on 16 vCPUs (AMD EPYC, Intel Xeon).", "r²SCAN relaxation of the stack in our DFT code, 10 runs (229 atoms): 419 to 1,132 s each on 16 vCPUs (Intel Xeon)."]}